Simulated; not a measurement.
{"step": "Mo(C6H6)2* → Mo(C6H6)* + C6H6*", "covered_by": "CO*, 16 in the cell, or 9.1 a nm²", "abbreviations": {"C6H6": "benzene, C6H6"}, "face": "Mo(110)", "about": "Part of a network of reactions for the thermal atomic layer deposition of Mo on itself. The slab was cut from the crystal at rev-vdW-DF2's lattice (a = 3.149 Å), and is 6.7 Å thick, with its lowest 50% of atoms held. In rev-vdW-DF2's tests of this slab with Cl, CO and an adatom, a finer k-mesh than the energies' moved an energy of adsorption by up to 0.03 eV (1.5%), a wider cell (where the site was the same) by 0.02 eV (0.8%), and more held layers by 0.02 eV (0.9%), where the percentages are of those energies' mean size. ", "method": "Plane-wave PAW DFT in our DFT code. rev-vdW-DF2 made the structures and vibrations, from starts that learned potentials proposed, and r²SCAN+rVV10, optB88-vdW and RPBE are single points on those structures. optB88-vdW is close kin to rev-vdW-DF2, so their agreement shows little. RPBE has no dispersion, so it binds large fragments too weakly, to the slab and to each other. A star marks what is adsorbed. Energies are electronic, with no zero-point energy unless they say so. PET-MAD ran with D3 dispersion. The slab is Mo100, with its lowest 50 atoms held, in a cell of 1.75 nm² by 27.5 Å, with a dipole correction. Its k-mesh is 2×2 shifted for structures and 3×3 for energies, which are extrapolated from a Gaussian smearing of 0.2 eV. Each energy had a search for lower electronic states. rev-vdW-DF2's also tested for a magnet, and the other methods have spin only where it found one. In a bond or a structure the slab's atoms are marked (s) and the layer's (l), and z is from the slab's highest atom under the layer alone. Atoms count as bonded within 1.22 times the sum of their covalent radii plus 0.1 Å, and hollows of different stacking aren't told apart. Wavenumbers are with the slab held still, so by the reduced mass the stretch of a bond to one of its atoms is too low, by up to about half where that atom is much the lighter. The layer is held still too, so the stretch of a heavy atom's bond to one of its light atoms can be several times too low. The layer's copies are spectators, and whatever the equation names is added to them. Every structure has that same count, which stay whole on the slab but are arranged anew, and its energy is taken against the layer alone, as its own search arranged it, which needn't be the lowest way. What is added can squeeze the spectators into the rest of a small cell, which can cost more than on a wide face at this coverage. Only a metal atom that is added, bare or in a complex, may bond to spectators, and not if one of its ligands is their like. Any other bond to one counts as another species, and so as another step. Whether such a layer would form, or last at a process's temperature, isn't tested here. Each reactant and product is at its lowest found, in a cell of its own with the whole layer. But Mo(C6H6)2* was sought by landing the free molecule, so a lower form may lie behind a barrier. A path may pass through such a form, and the values still count from the given one.", "the_layer_alone_in_rev-vdW-DF2": {"copies_by_their_bonds": {"C to 1 Mo": 5, "C to 3 Mo": 4, "C to 2 Mo": 3, "C to 2 Mo; O to 1 Mo": 2, "C to 3 Mo; O to 1 Mo": 1, "C to 4 Mo; O to 2 Mo": 1}}, "search": "The learned potential PET-MAD began 64 scans, tried tops in 80 further arrangements of the spectators, and refined the lowest. DFT tried 4 of its lowest paths, and a lower one may exist. Moves between sites, of the spectators too, are taken to be faster than the step.", "known_errors": ["Against 15 barriers of small molecules on Ru, Rh, Ir and NiAl, derived from measurements (three are those of functionals that match molecular beams, one of them RPBE), the mean absolute error was 0.41 eV (46% of the mean size) in rev-vdW-DF2, 0.50 (55%) in r²SCAN+rVV10, 0.35 (39%) in optB88-vdW and 0.16 (18%) in RPBE. On average rev-vdW-DF2 put the 7 from the gas 0.56 eV (77%) too low, the 5 splittings on the surface 0.29 eV (31%) too low and the 3 recombinations 0.28 eV (22%) too high. In rev-vdW-DF2, 29 differences between them of over 0.2 eV (0.87 on average) were 58% off, and 86% had the right sign. So rev-vdW-DF2 missed our pass mark (0.2 eV and 25%, with differences under 50% off and 85% right in sign). RPBE met it. Trends between faces are barely tested. No measured case had a halogen, a precursor or a large ligand, or was on Mo or a silicide.", "In all 26 whole reactions that were checked against tabulated enthalpies (of metal halides, carbonyls and RuO₄), all four methods put the way from the gaseous precursor to the film too far uphill, by a mean 1.6 to 1.9 eV a molecule (47% to 57% of the mean size). Their spread doesn't show this error, and how it's shared among the steps is unknown.", "That check is of clean faces. Among spectators only two values were checked, water's binding among O on Ru and CO's barrier to burning among O on Rh (with 0.44 of a layer, against the measured 0.5), and the mean absolute error was 0.18 eV (20% of the mean size) in rev-vdW-DF2, 0.33 (37%) in r²SCAN+rVV10, 0.18 (21%) in optB88-vdW and 0.27 (30%) in RPBE. These are too few for a pass.", "A lower arrangement may exist. A fragment that is no step's reactant has seldom had such a start.", "Of 161 random states and tops on covered faces, a search twice as long from another seed found one lower by over 0.1 eV for 29 (18%), by 1.12 eV at most, and only a higher one for 25. It found one for 1 of the 2 that had none.", "In 14 random cases with no spin in the narrower cells, VASP's r²SCAN+rVV10 gave the saddles' heights over their two ends within 0.008 eV of this program's on average (1.0% of their mean size), and 0.04 eV at worst."], "outcome": "On the lowest proposed path DFT couldn't converge this step's saddle, so the barrier is only an estimate, which may be too high or too low. The top is no stationary point: DFT relaxed it with its reacting coordinates held where PET-MAD's path was highest, and with springs on any other bond within the adsorbate that was about to part. Its distances from the slab were held too, as a first relaxation slid away from that point or was otherwise unsound. ", "in_rev-vdW-DF2": {"apart": {"Mo(C6H6)2*": "C to 2 Mo (×2); C to 1 Mo (×4)"}, "at_the_top": {"bonds_to_the_slab_Å": {"C2–Mo(s)": [2.37, 2.38], "C4–Mo(s)": [2.39], "C6–Mo(s)": [2.5], "C8–Mo(s)": [2.44], "C10–Mo(s)": [2.3], "C12–Mo(s)": [2.41, 2.58]}, "own_bonds_Å": {"Mo1–C2": 2.05, "Mo1–C4": 2.39, "C2–C4": 1.47, "C4–C6": 1.46, "C6–C8": 1.42, "C8–C10": 1.44, "Mo1–C12": 2.41, "C2–C12": 1.51, "C10–C12": 1.44, "Mo1–C14": 2.2, "Mo1–C16": 2.21, "C14–C16": 1.43, "Mo1–C18": 2.16, "C16–C18": 1.43, "Mo1–C20": 2.19, "C18–C20": 1.44, "Mo1–C22": 2.25, "C20–C22": 1.43, "Mo1–C24": 2.21, "C14–C24": 1.44, "C22–C24": 1.43}, "bader_charge_e": 0.11, "bader_charges_e": {"Mo1": 1.35, "C2": -0.52, "C4": -0.26, "C6": -0.16, "C8": -0.16, "C10": -0.17, "C12": -0.31, "C14": -0.13, "C16": -0.11, "C18": -0.13, "C20": -0.13, "C22": -0.11, "C24": -0.14}, "work_function_eV": {"the_layer_alone": 6.41, "with_it": 5.28}, "wavenumbers_cm-1": "32 35 46 73 88 115 120 134 202 262 303 320 359 379 390 409 426 435 503 528 551 565 586 597 611 684 715 732 775 787 798 807 821 839 849 856 882 900 904 941 953 961 973 986 999 1052 1093 1105 1116 1117 1120 1221 1272 1297 1319 1331 1356 1381 1394 1405 1408 1420 1441 2717 3061 3082 3089 3096 3099 3103 3104 3108 3116 3119 3129", "to_the_nearest_spectators_Å": ["Mo1–O(l) 2.36", "H13–C(l) 2.38", "H11–O(l) 2.47"]}}, "notes": ["The clean face's top is no saddle.", "The two faces' tops are bound in unlike ways, so their difference includes a change of path.", "In RPBE the reactant lies above the free molecule at this structure, so barriers and rates from that state mean little there."], "doubts": ["The barrier to getting through the layer from the gas has no estimate here, and may be what limits this step.", "Some of these results are doubtful; see the notes after them."], "notes_on_the_results": {"doubts": ["Mo(C6H6)2* had the program's warning on its electronic state: unconfirmed state."]}, "run_times": ["a search for a fragment's layers with the learned potential PET-MAD (166 atoms): 9,360 s on 16 vCPUs (AMD EPYC).", "anneals by molecular dynamics, and relaxations with a learned potential, and not DFT (132 atoms): 78 s on one shared H100.", "relaxations with a learned potential, and not DFT (132 atoms): 2 s on one shared H100.", "rev-vdW-DF2 relaxation of a slab in our DFT code, 4 runs (132 atoms): 332 to 587 s each on 16 vCPUs (AMD EPYC, Intel Xeon).", "rev-vdW-DF2 single point on a slab in our DFT code, with a search for lower electronic states, 2 runs (132 atoms): 164 to 453 s each on 16 vCPUs (AMD EPYC, Intel Xeon).", "a search for a fragment's poses with the learned potential PET-MAD (125 atoms): 539 s on 16 vCPUs (AMD EPYC).", "a search for a step's saddles with the learned potential PET-MAD, 2 runs (125 to 157 atoms): 6,172 to 7,924 s each on 16 vCPUs (AMD EPYC, Intel Xeon).", "a search for a fragment's poses among spectators with the learned potential PET-MAD (157 atoms): 985 s on 16 vCPUs (AMD EPYC).", "rev-vdW-DF2 search for a saddle and its ends in our DFT code, with the learned potential PET-MAD choosing the steps (157 atoms): 20,136 s on 16 vCPUs (Intel Xeon).", "a run of our DFT code that needed more memory, 2 runs (132 to 157 atoms): 203 to 352 s each on 16 vCPUs (AMD EPYC, Intel Xeon).", "rev-vdW-DF2 single point on a slab in our DFT code, with a search for lower electronic states, 2 runs (132 to 157 atoms): 493 to 1,333 s each on 32 vCPUs (Intel Xeon).", "r²SCAN+rVV10 single point on a slab in our DFT code, with a search for lower electronic states, 2 runs (132 to 157 atoms): 353 to 1,644 s each on 16 vCPUs (AMD EPYC, Intel Xeon).", "optB88-vdW single point on a slab in our DFT code, with a search for lower electronic states, 2 runs (132 to 157 atoms): 203 to 507 s each on 16 vCPUs (Intel Xeon).", "RPBE single point on a slab in our DFT code, with a search for lower electronic states, 2 runs (132 to 157 atoms): 216 to 350 s each on 16 vCPUs (Intel Xeon).", "rev-vdW-DF2 relaxation of a held top in our DFT code, with the learned potential PET-MAD choosing the steps (157 atoms): 416 s on 16 vCPUs (Intel Xeon).", "rev-vdW-DF2 force constants of an adsorbate by finite differences in our DFT code, 5 runs (157 atoms): 1,191 to 4,299 s each on 16 vCPUs (AMD EPYC, Intel Xeon)."]}